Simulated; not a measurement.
{"material": "amorphous Si₅₉Zn₂₆B₁₅ oxide", "family": "silicate glasses and oxynitrides", "design": {"base": "Si", "second": "B", "second_percent": 15, "third": "Zn", "third_percent": 26, "fourth": null, "fourth_percent": 0, "nitrogen": 0}, "nominal_atomic_percent": {"B": 5.63, "O": 62.48, "Si": 22.14, "Zn": 9.76}, "method": "One cell of this glass, which learned potentials quenched from the melt and DFT then relaxed. One cell's values scatter about the glass's. Springs kept the hot anions from pairing. So fast a quench leaves more disorder than a real glass has, and the composition may really crystallise or unmix. VASP then calculated the cells in r²SCAN+rVV10 at one k-point, without spin. A cell counts as relaxed if no force is over 0.15 eV/Å. A learned potential proposes how the ions follow a strain or a field, and directions in which it slides are pinned. That can leave one cell's modulus a fifth too high. The moduli are Voigt's averages, an upper bound. Neighbours are counted within 1.32 times the cation's usual distance to its three nearest anions, and their means are over the cations. The mean bond length averages each kind of bond's median. The formation energy is from the elements' crystals and molecules, whose runs had their own cutoff and k-meshes, with no correction. The electrons' responses are plain r²SCAN's. The spectrum is of independent electrons on a finer mesh, with the empty bands raised by HSE06's shift. Tauc's line is fitted where α is 30,000 to 200,000 per cm, and no gap is given where it ends well below the cells' lowest transitions. The index is at 633 nm, from ε∞ in a finite field, with that spectrum's dispersion.", "check_against_measurements": {"summary": "Against measurements on dense films and bulk glasses of oxides and oxynitrides, this method's mean error, and its root-mean-square error in a change, were: density 1% low and 5% (45 cases); Young's modulus 18% low and 21% (29 cases); index 1% high and 3% (34 cases); dielectric constant κ 3% low and 37% (76 cases); Tauc gap 13% low and 23% (31 cases, and 1 with no value). Over amorphous materials of all sorts, they were 1% high and 2% for 50 bond lengths, and 1% high and 13% for 53 coordination numbers. No formation energy or thermal conductivity was compared.", "properties": {"density": {"bar": "met", "least_change_taken_as_resolved": "12%"}, "Young's modulus": {"bar": "missed, with an error in a change of 21% (23% among films), against a bar of 11% and 64% for predicting no change", "least_change_taken_as_resolved": "26%"}, "refractive index": {"bar": "missed, with an error in a change of 4.1% among films, against a bar of 3.5% and 19% for predicting no change", "least_change_taken_as_resolved": "7%"}, "dielectric constant κ": {"bar": "missed, with an error in a change of 37% (45% among films), against a bar of 15% and 90% for predicting no change", "least_change_taken_as_resolved": "45%"}, "Tauc gap": {"bar": "missed, with an error in a change of 23%, against a bar of 9% and 39% for predicting no change", "least_change_taken_as_resolved": "26%"}, "mean bond length": {"bar": "missed, with an error in a change of 2.7% among films, against a bar of 2% and 22% for predicting no change", "least_change_taken_as_resolved": "4%"}, "mean coordination number": {"bar": "missed, with an error in a change of 13% (15% among films), against a bar of 10% and 69% for predicting no change", "least_change_taken_as_resolved": "17%"}}}, "atoms_in_the_cell": {"B": 4, "O": 60, "Si": 22, "Zn": 10}, "density_g_per_cm3": 2.799, "youngs_modulus_gpa": 63.009, "mean_coordination": 3.889, "mean_bond_length_angstrom": 1.698, "formation_energy_ev_per_atom": -2.595, "bulk_modulus_gpa": 43.088, "shear_modulus_gpa": 25.078, "failures": [], "structure_from_the_learned_potential": {"cubic_cell_side_angstrom": 11.123, "positions_angstrom": {"B": [[7.05, 2.291, 10.369], [5.127, 1.457, 8.948], [9.295, 3.042, 7.757], [5.17, 4.367, 5.775]], "O": [[8.988, 4.994, 5.08], [3.269, 10.241, 1.704], [4.92, 5.493, 1.379], [2.017, 2.289, 5.726], [6.064, 7.004, 10.906], [2.774, 5.475, 2.889], [8.745, 9.181, 0.23], [0.184, 4.981, 2.421], [6.269, 4.66, 5.045], [7.187, 0.185, 6.925], [3.869, 5.048, 9.418], [7.873, 3.99, 2.995], [8.267, 9.906, 2.766], [4.409, 1.205, 0.427], [10.382, 8.474, 2.217], [2.09, 0.963, 8.104], [10.358, 3.046, 8.63], [4.676, 3.331, 2.717], [2.177, 6.95, 8.577], [8.901, 1.792, 7.335], [1.506, 9.517, 8.542], [0.848, 7.102, 3.839], [10.198, 11.056, 1.438], [5.694, 10.35, 2.643], [6.321, 3.243, 11.118], [4.64, 0.241, 8.621], [7.774, 2.587, 5.267], [1.4, 4.68, 4.867], [3.279, 6.947, 11.034], [3.017, 11.059, 5.763], [3.948, 4.13, 5.2], [2.262, 11.08, 10.599], [3.999, 8.749, 8.63], [10.945, 2.479, 0.873], [6.405, 1.616, 9.356], [10.969, 5.357, 6.979], [9.504, 7.728, 4.609], [4.788, 9.891, 10.733], [8.42, 5.863, 0.824], [4.275, 2.589, 8.902], [6.461, 9.442, 8.475], [2.718, 8.501, 6.402], [8.347, 1.987, 10.577], [0.479, 0.225, 6.377], [8.81, 6.831, 6.996], [8.615, 4.204, 7.467], [5.232, 4.332, 7.167], [2.889, 3.877, 0.873], [7.465, 8.783, 6.021], [0.127, 9.659, 4.404], [7.46, 1.205, 2.084], [6.978, 0.39, 4.545], [1.286, 5.158, 10.194], [9.372, 0.349, 5.184], [9.937, 9.307, 6.641], [2.571, 4.145, 7.377], [3.729, 9.153, 4.055], [5.111, 9.669, 6.235], [11.093, 0.256, 9.671], [4.685, 8.033, 1.898]], "Si": [[3.795, 4.493, 2.093], [2.438, 3.839, 5.748], [3.649, 9.586, 5.597], [3.716, 10.933, 0.31], [9.402, 9.657, 1.605], [1.436, 11.014, 9.141], [7.999, 1.046, 5.771], [8.937, 8.145, 6.081], [4.37, 9.448, 2.609], [4.726, 6.99, 0.686], [2.563, 8.412, 8.014], [2.614, 6.042, 9.86], [7.125, 11.02, 3.041], [9.423, 5.364, 6.64], [10.804, 8.231, 3.757], [7.737, 4.048, 4.63], [5.05, 9.842, 9.139], [6.582, 9.826, 6.866], [1.263, 5.572, 3.504], [10.52, 10.454, 5.629], [4.002, 4.037, 8.17], [1.93, 0.87, 6.48]], "Zn": [[6.37, 2.73, 2.317], [9.197, 1.671, 1.251], [4.268, 2.966, 11.036], [9.55, 1.232, 9.174], [0.911, 4.006, 0.748], [0.364, 4.593, 8.592], [9.381, 5.058, 2.226], [7.871, 7.604, 0.234], [6.789, 5.069, 0.418], [0.482, 0.749, 0.434]]}}, "structure_relaxed_by_dft": {"cubic_cell_side_angstrom": 11.05, "positions_angstrom": {"B": [[7.016, 2.283, 10.319], [5.12, 1.413, 8.88], [9.255, 3.005, 7.626], [5.165, 4.443, 5.752]], "O": [[8.972, 4.961, 4.946], [3.211, 10.145, 1.703], [4.918, 5.423, 1.387], [2.086, 2.287, 5.68], [6.008, 6.964, 10.81], [2.783, 5.472, 2.88], [8.698, 9.139, 0.19], [0.189, 4.994, 2.416], [6.261, 4.737, 5.013], [7.071, 0.202, 6.873], [3.837, 4.981, 9.42], [7.772, 3.963, 2.906], [8.204, 9.783, 2.747], [4.374, 1.212, 0.465], [10.354, 8.405, 2.168], [2.064, 0.979, 8.074], [10.321, 3.01, 8.498], [4.625, 3.278, 2.77], [2.135, 6.862, 8.548], [8.833, 1.752, 7.236], [1.476, 9.447, 8.489], [0.906, 7.104, 3.837], [10.145, 10.981, 1.472], [5.628, 10.263, 2.62], [6.269, 3.222, 0.009], [4.604, 0.203, 8.563], [7.672, 2.589, 5.195], [1.382, 4.647, 4.83], [3.223, 6.883, 11.015], [2.965, 10.949, 5.751], [3.941, 4.209, 5.179], [2.244, 11.01, 10.545], [3.955, 8.651, 8.612], [10.897, 2.454, 0.905], [6.383, 1.546, 9.34], [10.927, 5.357, 6.888], [9.472, 7.689, 4.55], [4.778, 9.82, 10.694], [8.394, 5.865, 0.831], [4.293, 2.561, 8.803], [6.427, 9.333, 8.417], [2.665, 8.382, 6.371], [8.329, 2.043, 10.517], [0.439, 0.308, 6.329], [8.734, 6.78, 6.898], [8.582, 4.164, 7.317], [5.228, 4.398, 7.144], [2.87, 3.85, 0.887], [7.419, 8.753, 5.93], [0.153, 9.642, 4.357], [7.409, 1.148, 2.039], [6.889, 0.38, 4.503], [1.239, 5.096, 10.151], [9.271, 0.349, 5.101], [9.886, 9.264, 6.588], [2.561, 4.139, 7.351], [3.658, 9.045, 4.035], [5.049, 9.545, 6.202], [10.994, 0.241, 9.631], [4.66, 7.939, 1.918]], "Si": [[3.778, 4.445, 2.115], [2.446, 3.851, 5.716], [3.585, 9.474, 5.573], [3.694, 10.86, 0.331], [9.347, 9.579, 1.582], [1.408, 10.94, 9.094], [7.912, 1.054, 5.725], [8.885, 8.109, 6.01], [4.313, 9.353, 2.604], [4.697, 6.922, 0.69], [2.52, 8.322, 7.983], [2.573, 5.975, 9.842], [7.066, 10.906, 3.012], [9.387, 5.339, 6.517], [10.776, 8.207, 3.713], [7.669, 4.044, 4.543], [5.023, 9.738, 9.098], [6.518, 9.749, 6.811], [1.277, 5.569, 3.49], [10.446, 10.425, 5.573], [4.003, 4.028, 8.128], [1.918, 0.886, 6.448]], "Zn": [[6.267, 2.62, 2.278], [9.15, 1.672, 1.274], [4.225, 2.961, 10.933], [9.488, 1.253, 9.131], [0.894, 3.994, 0.765], [0.37, 4.577, 8.509], [9.329, 5.081, 2.257], [7.802, 7.566, 0.162], [6.778, 5.004, 0.552], [0.518, 0.725, 0.483]]}}, "run_times": ["melt and quench on the learned potential PET-MAD-S 1.6 (with VASP's single points, to correct its pressure), 6 runs (96 to 104 atoms): 7,016 to 9,313 s each on 4 vCPUs (AMD EPYC).", "r²SCAN+rVV10 relaxation in VASP, 6 runs (96 to 104 atoms): 486 to 4,423 s each on 16 vCPUs (AMD EPYC, Intel Xeon).", "r²SCAN response to a field in VASP, 4 runs (101 to 104 atoms): 1,166 to 2,249 s each on 16 vCPUs (AMD EPYC, Intel Xeon).", "r²SCAN+rVV10 force constants in VASP, 4 runs (101 to 104 atoms): 1,259 to 1,963 s each on 16 vCPUs (AMD EPYC).", "r²SCAN+rVV10 elastic constants in VASP, 6 runs (96 to 104 atoms): 2,059 to 3,776 s each on 16 vCPUs (AMD EPYC).", "HSE06 levels in VASP, 4 runs (101 to 104 atoms): 209 to 263 s each on 16 vCPUs (AMD EPYC).", "r²SCAN optical spectrum in VASP, 4 runs (101 to 104 atoms): 690 to 1,043 s each on 16 vCPUs (AMD EPYC, Intel Xeon).", "r²SCAN response to a field in VASP (again, by damped steps, as the Born charges had missed their sum rule), 2 runs (104 atoms): 3,146 to 3,441 s each on 16 vCPUs (AMD EPYC)."]}